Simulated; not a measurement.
{"series": "The residual resistivity of metals with As on sites of the host, about 12 for each 100 of all the crystal's sites", "what_changes": "the host", "about": "These values are gathered from the members' own records, and the series may have further members that aren't given here. A pair of members is compared in the methods that have both. The methods disagree on it if two put it in opposite orders, each by more than any stated margin, and it's otherwise too close to tell if one is within that margin. Signs are counted likewise. A percentage is null where the mean size is within the margin. Agreement between methods doesn't show that they're right.", "quantities": [{"quantity": "the residual resistivity, in µΩ·cm", "methods_and_checks": ["The Kubo–Greenwood formula on plane-wave DFT in VASP, with our own extrapolation from an added scattering rate η to none, in three random supercells of about 200 sites, with their atoms at rest after relaxations by a learned potential and then PBEsol. The cells' scatter leaves a value unsure by several per cent or more, in all the methods alike, so close members' order is unsure. We didn't calculate whether a crystal would hold so much disorder. We compared about 680 of our results with about 3 defects for each 100 sites, in PBEsol, with the dilute limit by another method and program, which they needn't match exactly. In hosts with ample carriers, about 530 defects with no spin gave a median of 0.99 times that limit, with four fifths between 0.78 and 1.22 times, and all between 0.3 and 2.5. Another 70 weak scatterers, whose limit is under 5 µΩ·cm, gave 0.8 to 2.3 times, and 34 that were run with spin 0.2 to 1.9. In semimetals and other hosts with few carriers, 46 gave 0.1 to 3.3 times. That leaves out the cases that we call unresolved and ten whose guests lay in another place, and no larger amount was compared. The functionals share these errors, so their spread is no bound on them. This method narrowly passed its lab check on crystals. r²SCAN (or PBEsol, for three with moments) was off by a factor of 1.32 on average, where our limit for passing is 1.35, against the measured residual resistivities of 21 crystals with 2 to 26% of vacancies or solutes. It gave 0.6 to 1.3 times the measured value, but 3.5 times for one nitride whose perfect crystal is unstable. It put in the right order all ten pairs that differ only in amount, and whose measured values differ by over 20%. None had interstitials or exchanged atoms, and none was of NiAl, TiN, Ru, Mo, Rh or Ir."], "members": [{"member": "Cu (fcc), with 12.0 for each 100 of all its sites", "r²SCAN": 60.1, "PBEsol": 56.3, "LDA": 56.3}, {"member": "Al (fcc), with 12.0 for each 100 of all its sites", "r²SCAN": 20.5, "PBEsol": 18.3, "LDA": 18.1}, {"member": "Ir (fcc), with 12.0 for each 100 of all its sites", "note": "Spin–orbit coupling, which these values lack, raised the resistivity of a lone defect of their sort by 16% in our other runs.", "r²SCAN": 54.3, "PBEsol": 52.3, "LDA": 51.7}, {"member": "Rh (fcc), with 12.0 for each 100 of all its sites", "r²SCAN": 47.9, "PBEsol": 46.8, "LDA": 46.4}, {"member": "Ru (hcp), with 12.0 for each 100 of all its sites", "r²SCAN": 82.4, "PBEsol": 81.2, "LDA": 80.2}], "agreement": {"margin": 2.0, "all methods": {"on_each_member's_sign": {"agree": 5, "disagree": 0}, "on_each_pair's_order": {"agree": 10, "disagree": 0}}, "PBEsol against r²SCAN": {"on_each_member's_sign": {"agree": 5, "disagree": 0}, "on_each_pair's_order": {"agree": 10, "disagree": 0}, "mean_difference": -2.06, "mean_absolute_difference_as_percent_of_the_mean_size": 3.9, "mean_absolute_difference_in_changes_between_members_as_percent_of_their_mean_size": 4.7}, "LDA against r²SCAN": {"on_each_member's_sign": {"agree": 5, "disagree": 0}, "on_each_pair's_order": {"agree": 10, "disagree": 0}, "mean_difference": -2.5, "mean_absolute_difference_as_percent_of_the_mean_size": 4.7, "mean_absolute_difference_in_changes_between_members_as_percent_of_their_mean_size": 3.7}}}]}